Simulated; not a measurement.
{"formula": "GaAl2Te3", "space_group": "C2/m", "property": "spin–orbit splittings at the band edges", "method": {"name": "r²SCAN with spin–orbit coupling", "program": "dft", "known_error": "In our tests on 11 semiconductors with no atom heavier than tellurium, r²SCAN's split-off energies were typically 5% under the measured ones (in Carrier and Wei, arXiv:cond-mat/0403409), while its gaps are usually too narrow, and its spin splittings have had only one test against measurement (Sakano et al., arXiv:1205.3005)."}, "notes": ["The bands, and so the gap, were made self-consistent with spin–orbit coupling, with no atom moved.", "The crystal has an inversion, which with time reversal keeps every level twofold, so no band's spins are split.", "Coordinates of k are in the reciprocal axes of the conventional cell.", "The remaining notes are on the crystal's structure and ground state.", "The gap in r²SCAN+rVV10 is typically 20 to 30% too narrow, by our tests."], "structure": {"cell": {"a": 17.849, "b": 4.083, "c": 10.626, "beta": 105.17}, "sites": [["Ga", "4i", 0.2403, 0, 0.3103], ["Al", "4i", 0.1356, 0, 0.4232], ["Al", "4i", 0.4342, 0, 0.9159], ["Te", "4i", 0.1576, 0, 0.0587], ["Te", "4i", 0.1606, 0, 0.6785], ["Te", "4i", 0.4577, 0, 0.6734]], "relaxed_in": "r²SCAN+rVV10", "starting_structure": "a calculated one from the Open Quantum Materials Database"}, "values": {"r²SCAN_gap_without_the_coupling_eV": 1.66, "r²SCAN_gap_with_the_coupling_eV": 1.61, "valence_top_at": "zone-boundary point k = (1, 0, −0.5)", "conduction_bottom_at": "near k = (0.25, 0.42, −0.5)", "valence_spin_splitting_meV": 0, "valence_spin_splitting_coefficient_α_eV_Å": 0, "conduction_spin_splitting_meV": 0, "conduction_spin_splitting_coefficient_α_eV_Å": 0}, "ground_state": {"method": "r²SCAN+rVV10", "program": "dft", "energy_above_hull_meV_per_atom": 0, "magnetic_order": "none"}, "notes_on_the_results": {"notes": ["Without the coupling, neither edge is a threefold level that lies clear of the other bands, so no split-off energy is given."]}, "run_times": {"this_property": ["r²SCAN single point, 2 runs (12 atoms): 12 s (36 k-points) and 23 s (120 k-points) on 4 vCPUs (AMD EPYC).", "r²SCAN single point with band energies, 2 runs (12 atoms, 36 k-points): 9 s (bands at 63 k-points) and 11 s (bands at 62 k-points) on 16 vCPUs (AMD EPYC).", "r²SCAN single point with band energies, 2 runs (12 atoms, 36 k-points): 14 s (bands at 11 k-points) and 17 s (bands at 22 k-points) on 4 vCPUs (AMD EPYC).", "r²SCAN+SOC single point with band energies (12 atoms, 36 k-points, with a search for the band edges over many further k-points): 19 s on 16 vCPUs (AMD EPYC).", "Together these used 15 vCPU-minutes."]}}